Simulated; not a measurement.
{"formula": "CaBiF6", "space_group": "R-3", "property": "lattice thermal conductivity", "of": {"temperature_K": 600}, "method": {"name": "the phonons' Boltzmann equation with three-phonon, four-phonon and isotope scattering but none by spins, and wave-like tunnelling between branches, on forces from r²SCAN", "program": "The DFT code, phono3py 4.13 and FourPhonon 1.3, with our own scripts for the force constants", "known_error": "Our test against measurement left out runs that failed such a check."}, "notes": ["The crystal is taken as perfectly ordered, and any mixing of its elements on one kind of site, as in a solid solution, would usually lower the conductivity, and greatly if their masses differ widely.", "The forces are those of the ferromagnetic state that was calculated, at 0 K. Heat that the spins carry is left out, and so is their scattering of phonons. That scattering would lower the lattice's part, above all where the spins are disordered. In our test at 300 K, MnF₂, MnO and MnTe, and NiO and Fe₂O₃ with a U, came out at 0.7 to 1.4 times their measured conductivities, but Cr₂O₃ at 3.4 times.", "Wavevectors q are in the reciprocal axes of the conventional cell.", "The vibrations are calculated without spin–orbit coupling, which can shift them with such heavy atoms.", "The remaining notes are on the crystal's structure and ground state.", "r²SCAN can choose the wrong magnetic order, or give one to a crystal that really has none."], "caution": "Some of these results are doubtful; see the notes after them.", "structure": {"cell": {"a": 5.602, "c": 15.62}, "sites": [["Ca", "3a", 0, 0, 0], ["Bi", "3b", 0, 0, 0.5], ["F", "18f", 0.0092, 0.3774, 0.247]], "relaxed_in": "r²SCAN", "starting_structure": "a calculated one from the Materials Project"}, "values": {"conductivity_W_per_m_K": null}, "ground_state": {"method": "r²SCAN", "program": "dft", "energy_above_hull_meV_per_atom": 91, "magnetic_order": "ferromagnetic", "kind_of_order_is_decided_in_this_method": false}, "notes_on_the_results": {"notes": ["The conductivity isn't settled, since the fitted force constants miss the harmonic forces by 6.4%, where the limit is 5%. That is a failure of the fit, which in a magnet or a metal can come of the electrons changing their state as the atoms move.", "In displacements as large as thermal motion's at 600 K the cubic forces are 36.1% of the harmonic ones, and we trust force constants of the lattice at rest only up to 30%. Its phonons' widths are on average 25.9% of their frequencies, counting none as over 100%, where we trust this perturbation theory only up to 8%. Without four-phonon scattering, whose calculated rates are unsure once they are so high, the mean width would be 14.6%. The solution itself came to 0.87 W/(m K), as a mean over directions. That and the figures below may be far off, and count as no values. In our tests, crystals that were too anharmonic mostly came out at 0.4 to 0.9 times their measured conductivities, but CuI at 4 times. The force constants were fitted to the forces in 160 randomly displaced supercells, without the long-range forces of Born charges, which couldn't be calculated.", "By direction, the solution came to 0.81 W/(m K) in the plane of a and b, and 0.98 along c.", "The heat capacity is 2.27 MJ/(m³ K). In displacements as large as classical thermal motion's, the cubic forces are 36% of the harmonic ones. The strongest bonds set that figure, which says little of a loosely held atom. Over all the modes, most of which carry little heat, the phonons' widths are on average 25.9% of their frequencies, and would be 14.6% without four-phonon scattering. Four-phonon collisions make 38% of the scattering of those that carry the heat.", "Half of the heat is carried by phonons below 34 cm⁻¹, and nine tenths below 140, in a spectrum that reaches 504 and whose widest gap runs from 303 to 383. Half is carried by free paths of over 2.0 nm, in modes that hold 2.6% of the heat capacity. Half is carried by phonons that are faster than 2.1 km/s, and half by those that live longer than 0.93 ps. These medians follow whichever modes still carry the heat, so more scattering can raise them.", "By frequency, in steps of 20 cm⁻¹ from zero, the shares of the heat are 22, 38, 20, 3, 3, 3, 3, 3, 2 and 1%, with 4% above 200. By branch, counted from the lowest at each wavevector, the first 6 carry 32, 31, 17, 1, 1 and 2%, and the other 18 together 16%.", "These are the 8 modes with the largest shares of the heat on this mesh of 1,089 wavevectors, each with its number of equivalent wavevectors, its frequency, speed and lifetime, and their joint share: branch 3 at q = (1/11, 0, 0), ×6, 18 cm⁻¹, 3.2 km/s, 4.4 ps, 3.0%; branch 2 at q = (1/11, 0, 0), ×6, 11 cm⁻¹, 2.4 km/s, 7.8 ps, 2.9%; branch 1 at q = (1/11, 0, 0), ×6, 9 cm⁻¹, 2.1 km/s, 8.8 ps, 2.5%; branch 2 at q = (0, 1/11, 1/3), ×6, 14 cm⁻¹, 2.5 km/s, 5.7 ps, 2.4%; branch 1 at q = (0, 1/11, 1/3), ×6, 11 cm⁻¹, 2.3 km/s, 6.7 ps, 2.3%; branch 2 at q = (1/11, 1/11, 1/3), ×6, 20 cm⁻¹, 2.9 km/s, 3.0 ps, 1.2%; branch 3 at q = (0, 0, 1/3), ×2, 21 cm⁻¹, 2.9 km/s, 4.7 ps, 1.1%; branch 3 at q = (1/11, 0, 1/3), ×6, 27 cm⁻¹, 2.7 km/s, 2.1 ps, 1.0%. The modes nearest Γ also stand for the longer waves that the mesh misses, so their shares, and those of the lowest frequencies, depend on the mesh. The four-phonon rates are sampled at random, so the lifetime and share of a mode that is scattered mostly that way can be far off.", "It would be 34% higher without four-phonon scattering, the same with one isotope of each element, and 1% lower by relaxation times, which treat every collision as resisting the flow. Tunnelling between modes gives 53% of it, or 0.46 W/(m K), which is left out of the shares of the heat above. Our own correction for the longest sound waves, which phono3py's mesh samples poorly, gives 4% of the conductivity. In grains of 100 nm, whose walls scatter every phonon, it is 0.85 W/(m K), or 98% as much. That includes 0.46 W/(m K) of tunnelling, which was calculated again with the walls' scattering added to the modes' widths. Of the heat in those grains, tunnelling aside, half is carried below 35 cm⁻¹ and nine tenths below 144, and the lowest three branches carry 79%. With tunnelling, the conductivity within such a grain is 0.80 W/(m K) along a, 0.80 along b and 0.95 along c. Tunnelling isn't calculated again for the mean values without four-phonon scattering and with one isotope of each element, but is held at 0.46 W/(m K).", "By the fitted force constants, the lowest optical mode at Γ is 87 cm⁻¹, with 100% of its kinetic energy on F; and the lowest mode of the waves that double the cell, at q = (0, 1/2, 1), is 21 cm⁻¹, with 67% of its kinetic energy on Bi and 23% on F. Under 40 cm⁻¹ the fit can be off by tens of cm⁻¹, and can hide a weak instability. A mode can be low because its atoms are heavy, so these shares needn't show which atom is held most loosely.", "At 600 K its phonons are strongly damped. Heat then also shifts their frequencies, which is left out, and can change the value by a third or more.", "A separate calculation of its harmonic spectrum, by frozen waves, found no imaginary mode at its own wavevectors.", "The remaining notes are on the crystal's structure and ground state.", "The magnetic order is undecided, since a rougher run with opposed spins, which are slight within the atomic spheres, ended near or below parallel spins and wasn't followed up.", "In r²SCAN, a gap as narrow as this crystal's is often half the real one, or less.", "By the formula's charges, its Bi has a partly filled s shell, so in the real crystal those ions may split into two valences, and have no moments. In our tests the lowest forms of BaBiO₃, SrBiO₃ and BiO₂ had two Bi sites and no moments."]}, "run_times": {"this_property": ["Drawing of randomly displaced supercells: 1 s on 4 vCPUs (AMD EPYC).", "r²SCAN single point, 174 runs (spin-polarised): from 14 s (24 atoms, 36 k-points) to 2.0 min (40 atoms, 72 k-points) on 16 vCPUs (Intel Xeon), summing to 2.0 h.", "PBEsol single point (8 atoms, 4×4×4 k-mesh, spin-polarised): 10 s on 4 vCPUs (Intel Xeon).", "PBEsol single point (8 atoms, 9×9×9 k-mesh, spin-polarised): 8 s on 16 vCPUs (AMD EPYC).", "PBEsol relaxation, 2 runs (8 atoms, 320 k-points, spin-polarised): 4 s (2 steps) and 11 s (8 steps) on 16 vCPUs (AMD EPYC).", "PBEsol single point with band energies, 5 runs (8 atoms, 9×9×9 k-mesh, spin-polarised): from 8 s (bands at 7 k-points) to 22 s (bands at 24 k-points) on 16 vCPUs, summing to 63 s.", "phono3py and FourPhonon, phonon Boltzmann transport with three-phonon scattering and randomly sampled four-phonon processes, after a fit of force constants to given forces (8 atoms, 1,089 three-phonon q-points): 2.7 min on 16 vCPUs (AMD EPYC).", "Together these used 33 vCPU-hours."]}}